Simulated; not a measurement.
{"formula": "Cs2AgInCl6", "space_group": "Fm-3m", "property": "relaxed structure and ground state", "method": {"name": "r²SCANh", "program": "dft", "in_general": "The crystal is relaxed with density functional theory in a plane-wave PAW code, using r²SCANh, a hybrid of r²SCAN with a tenth of exact exchange, with spin. DFT starts from a learned potential's guess (PET-MAD or PET-OMat) where that lies near the starting structure, and from the starting structure too where the guess goes far. A few collinear magnetic orders are tried wherever a moment survives, and the relaxation keeps the starting symmetry unless such an order lowers it. All this is at 0 K, for perfectly ordered crystals, without zero-point energy, spin–orbit coupling, a Hubbard U or long-range dispersion forces. Here r²SCAN relaxes each crystal first and searches its magnetic orders. r²SCANh then relaxes it again on a coarser k-mesh, and its energy is corrected to the usual mesh by the change that r²SCAN shows between the two. That leaves an error of about 2 meV per atom in an insulator, and up to 20 in a metal. Where both functionals give a crystal no moments and a gap of over 0.15 eV, and r²SCAN shows that the coarser mesh displaces its structure, that is corrected in the same way."}, "structure": {"cell": {"a": 10.512}, "sites": [["Cs", "8c", 0.25, 0.25, 0.25], ["Ag", "4a", 0, 0, 0], ["In", "4b", 0.5, 0.5, 0.5], ["Cl", "24e", 0.2593, 0, 0]], "relaxed_in": "r²SCANh", "starting_structure": "a measured one from the Crystallography Open Database", "before_relaxation": {"space_group": "Fm-3m", "cell": {"a": 10.469}, "sites": [["Cs", "8c", 0.25, 0.25, 0.25], ["Ag", "4a", 0, 0, 0], ["In", "4b", 0.5, 0.5, 0.5], ["Cl", "24e", 0.2602, 0, 0]]}}, "values": {"volume_Å3_per_atom": 29.04, "density_g_per_cm3": 4.01, "formation_energy_eV_per_atom": -1.703, "band_gap_eV": 2.42, "least_direct_gap_eV": 2.42, "magnetic_order": "none"}, "measured": ["Measured at 213 K: a = 10.469 Å (Tran et al., Materials Horizons, 2017; COD 1546186). The relaxed volume is 1.2% larger. In the measured cell, the relaxed fractional coordinates put every atom within 0.01 Å of its measured place."], "notes_on_the_results": {"notes": ["Relaxed Cs₂AgInCl₆: space group Fm-3m, 10 atoms in the primitive cell, 29.04 Å³ per atom, 4.01 g/cm³", "Neighbours: Cs has 12 Cl at 3.72 Å [CsCl₁₂ cuboctahedron]. Ag has 6 Cl at 2.73 Å [AgCl₆ octahedron]. In has 6 Cl at 2.53 Å [InCl₆ octahedron]. Cl has 1 In at 2.53 Å, 1 Ag at 2.73 Å (In–Cl–Ag 180°) and 4 Cs at 3.72 Å.", "Formation energy: −1.703 eV per atom, from bcc Cs (space group Im-3m), fcc Ag (space group Fm-3m), tetragonal In (space group I4/mmm) and Cl₂ molecules.", "Magnetism: no moments.", "r²SCAN had relaxed the crystal to 29.11 Å³ per atom.", "Band gap (r²SCANh): 2.42 eV, direct, at Γ. On this structure r²SCAN's gap is 1.66 eV, and direct."]}, "run_times": {"this_calculation": ["r²SCAN single point, 4 runs (10 atoms): from 5 s (16 k-points) to 8 s (5×5×5 k-mesh) on 4 vCPUs (Intel Xeon), summing to 26 s.", "r²SCAN relaxation (10 atoms, 3×3×3 k-mesh, 3 steps): 7 s on 4 vCPUs (Intel Xeon).", "r²SCANh relaxation (10 atoms, 16 k-points, 3 steps): 12 s on 16 vCPUs (AMD EPYC).", "r²SCAN single point with band energies, 2 runs (10 atoms, 3×3×3 k-mesh): 5 s (bands at 2 k-points) and 9 s (bands at 20 k-points) on 4 vCPUs (Intel Xeon).", "r²SCANh single point (10 atoms, 3×3×3 k-mesh): 8 s on 16 vCPUs (AMD EPYC).", "Together these used 8.5 vCPU-minutes."]}}